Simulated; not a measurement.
{"formula": "K3Ra2AmO6", "space_group": "C2/m", "property": "effective masses", "method": {"name": "r²SCAN without spin–orbit coupling or phonons, as the bare bands' conductivity masses, averaged over each edge's carriers at 300 K", "program": "The DFT code and BoltzTraP2 26.3.1"}, "notes": ["A carrier's mass is the harmonic mean over directions.", "The distance to the next band is the least at one k-point, among the states within 0.1 eV of the edge.", "A density-of-states mass is that of one band with both spins which would hold as many carriers.", "The moments are held in their order, which a real crystal may have lost at 300 K. Another order, even of nearly the same energy, can halve or double a heavy mass.", "In reality an actinide's 5f bands are much changed by spin–orbit coupling and by correlation, which are left out, so the figures for any edge that is made of them are only a rough guide.", "Coordinates of k are in the reciprocal axes of the conventional cell.", "The remaining notes are on the crystal's structure and ground state.", "Nearly all the compounds of Am and Ra from which the hull is built are copies of like elements' compounds, so a missing competing phase is likelier than usual.", "A partly filled 5f shell has several states in r²SCAN, and a calculation can end in one that is up to 0.1 eV per atom above the lowest, with another gap and another ranking of the magnetic orders. In our tests against measurement, r²SCAN bound trivalent americium too weakly, by about 0.8 eV for each Am atom, and tetravalent by 0.4. So it can make americium divalent where it really isn't.", "r²SCAN puts the filled 5f levels of americium too high and the empty ones too low, so the real gap may be much wider than r²SCAN's, as it was by 1.5 to 2 eV in our tests of three dioxides.", "With spin–orbit coupling a gap in r²SCAN is usually too narrow, so it needn't be nearer the real one than the gap without.", "r²SCAN can choose the wrong magnetic order, or give one to a crystal that really has none."], "caution": "Some of these results are doubtful; see the notes after them.", "values": {"electron_mass_mₑ": 4.5, "electron_masses_by_direction_mₑ": {"at 12° from [101]": 3.3, "at 11° from [10−1]": 4.4, "along b": 7.9}, "electron_density_of_states_mass_mₑ": 6.0, "effective_density_of_conduction_states_at_300_K_per_cm3": 3.7e+20, "conduction_bottom_at": "zone-boundary point k = (0, 1, 0)", "distance_to_the_next_conduction_band_of_its_spin_eV": 0.04, "distance_to_the_conduction_bottom_of_the_other_spin_eV": 1.44, "hole_mass_mₑ": 6.8, "hole_masses_by_direction_mₑ": {"at 2° from a": 4.5, "along b": 7.6, "at 2° from the normal to the ab plane": 12}, "hole_density_of_states_mass_mₑ": 7.2, "effective_density_of_valence_states_at_300_K_per_cm3": 4.8e+20, "valence_top_at": "zone-boundary point k = (0.5, 0.5, −0.5)", "distance_to_the_next_valence_band_of_its_spin_eV": 0.01, "distance_to_the_valence_top_of_the_other_spin_eV": 0.9}, "structure": {"cell": {"a": 6.67, "b": 11.674, "c": 6.563, "beta": 109.94}, "sites": [["K", "2a", 0, 0, 0], ["K", "4g", 0, 0.3489, 0], ["Ra", "4h", 0, 0.168, 0.5], ["Am", "2d", 0, 0.5, 0.5], ["O", "4i", 0.2919, 0, 0.6925], ["O", "8j", 0.1999, 0.3665, 0.7006]], "relaxed_in": "r²SCAN", "starting_structure": "a guess, made by putting other elements into another crystal's structure, with its cell estimated from like compounds, by learned potentials and a fit to DFT's volumes"}, "ground_state": {"method": "r²SCAN", "program": "dft", "energy_above_hull_meV_per_atom": 0, "magnetic_order": "ferromagnetic", "kind_of_order_is_decided_in_this_method": false}, "notes_on_the_results": {"notes": ["The gap of these bands, 1.23 eV, is well under HSE06's, 2.57, so their edges may be other states than the real ones, or have other shapes.", "The remaining notes are on the crystal's structure and ground state.", "The ground state's moments on americium are the spins alone, without the orbital moments that spin–orbit coupling brings. The real moments on americium, and their order, may be quite different, or they may vanish.", "The magnetic order is undecided, since the lowest states are too close to rank with confidence.", "The gap depends on the order: in r²SCAN and on the same k-points, another state, with opposed spins and no net moment, has a gap that is 0.12 eV wider."], "on_the_method": {"known_error": "We have no test on magnets or on bands as narrow as its electrons' and holes', whose masses depend strongly on the functional, and whose real carriers often hop as small polarons."}}, "run_times": {"this_property": ["r²SCAN single point with band energies, 5 runs (12 atoms, 192 k-points, spin-polarised): from 26 s (bands at 1 k-point) to 85 s (bands at 320 k-points) on 16 vCPUs (Intel Xeon), summing to 4.5 min.", "BoltzTraP2, band interpolation and Boltzmann transport (12 atoms, 7 bands, 335 irreducible k-points): 7 s on 4 vCPUs (AMD EPYC).", "Together these used 73 vCPU-minutes."]}}